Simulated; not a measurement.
{"formula": "Ca3Be2(HPO4)2(PO4)2·4H2O", "space_group": "P-1", "property": "band gap", "method": {"name": "HSE06, without phonons or spin–orbit coupling, but for the values that name the coupling", "program": "dft"}, "notes": ["HSE06's band edges were sought on its k-mesh, at points where the ground state's bands lie at or near their edges, and where its own levels pointed to a narrower gap. So a place that symmetry doesn't fix is usually taken from those bands, and is only rough.", "Coordinates of k are in the reciprocal axes of the conventional cell."], "structure": {"cell": {"a": 7.04, "b": 7.312, "c": 7.671, "alpha": 101.74, "beta": 94.8, "gamma": 96.66}, "sites": [["Ca", "1a", 0, 0, 0], ["Ca", "2i", 0.0237, 0.2901, 0.6087], ["Be", "2i", 0.4843, 0.7344, 0.4192], ["H", "2i", 0.1705, 0.6505, 0.0308], ["H", "2i", 0.2815, 0.8171, 0.1697], ["H", "2i", 0.2723, 0.3595, 0.9534], ["H", "2i", 0.3718, 0.4814, 0.8324], ["H", "2i", 0.5028, 0.8453, 0.8818], ["P", "2i", 0.2691, 0.3565, 0.3016], ["P", "2i", 0.3164, 0.956, 0.6989], ["O", "2i", 0.0715, 0.4148, 0.332], ["O", "2i", 0.1158, 0.0123, 0.7137], ["O", "2i", 0.1497, 0.7578, 0.1244], ["O", "2i", 0.248, 0.4466, 0.8747], ["O", "2i", 0.2676, 0.2164, 0.1215], ["O", "2i", 0.3063, 0.8056, 0.5247], ["O", "2i", 0.3185, 0.2563, 0.4569], ["O", "2i", 0.365, 0.8634, 0.8627], ["O", "2i", 0.4228, 0.5241, 0.302], ["O", "2i", 0.4739, 0.122, 0.7143]], "relaxed_in": "r²SCAN", "starting_structure": "a measured one from the Crystallography Open Database"}, "values": {"band_gap_eV": 7.31, "gap_type": "indirect, but nearly direct", "valence_top_at": "near k = (−0.28, 0.08, 0.5)", "conduction_bottom_at": "Γ", "least_direct_gap_eV": 7.34, "least_direct_gap_at": "Γ", "band_gap_with_spin_orbit_eV": 7.31}, "ground_state": {"method": "r²SCAN", "program": "dft", "energy_above_hull_meV_per_atom": 0, "band_gap_eV": 6.14, "magnetic_order": "none"}, "notes_on_the_results": {"notes": ["Spin–orbit coupling doesn't change the gap in r²SCAN on this structure, and so is taken not to change HSE06's."], "on_the_method": {"known_error": "In our tests on 19 crystals other than halides to which it gave over 6 eV, HSE06 missed the measured gap, mostly an edge of absorption, by 0.65 eV on average, and was usually too narrow."}}, "run_times": {"this_property": ["HSE06 single point with band energies (39 atoms, 18 k-points, bands at 7 k-points): 45 s on 16 vCPUs (AMD EPYC).", "r²SCAN+SOC single point with band energies (39 atoms, 36 k-points, with a search for the band edges over many further k-points): 43 s on 16 vCPUs (AMD EPYC).", "Together these used 23 vCPU-minutes.", "Of these, the runs added for a study of the band edges with spin–orbit coupling (methods run: r²SCAN+SOC) used 11 vCPU-minutes.", "A calculation may also rest on runs that weren't added for it."]}}